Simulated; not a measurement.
{"material": "Pnma PtGe(011) on Im-3m Nb(110)", "family": "joints between two conductors", "design": {"substrate": "Nb", "film": "PtGe", "fit": 1}, "method": "One abrupt interface between two stoichiometric slabs in vacuum, at 0 K, with the film strained to the substrate. Indices are on the axes of each space group's standard setting. Each crystal was relaxed beforehand in r²SCAN+rVV10 in VASP. The learned potential PET-MAD ranked its faces and endings, and with D3 chose the arrangement, and but for magnetic metals and some other magnets set the film's thinning and inner displacements and each slab's far face, which DFT holds as they are. r²SCAN+rVV10 in our DFT code (PAW, 480 eV, dipole correction) relaxed up to 6 Å on each side of the interface, and the same atoms of each slab alone, for up to three pairs of endings. The values are those of the pair with the highest work of separation less the cost of its two cuts, which is the potential's less what the bare slabs gain in DFT.", "check_against_measurements": {"summary": "The works were compared with published values for 30 pairs. The 6 pairs of solid elements, whose values rest on estimated surface energies, were 0.27 J/m² off (root mean square), but the 24 of a metal on a carbide, nitride or boride, mostly measured as liquid drops and then raised by 28% (the median by which the solid metals' calculated surface energies exceed their liquids' measured surface tensions), were 1.3 J/m² too high on average, and their differences hardly beat predicting none (1.15 against 1.26 J/m²). The work functions of 41 faces, nearly all of elements, were 0.31 eV off, and 0.11 eV too low on average. Works between other compounds, and the distance, are unchecked. About a fifth of the library was added after this comparison: most of its magnets, ordered alloys and semimetals, every crystal of over 24 atoms, and those with Pr, Nd or a noble gas.", "properties": {"work of separation": {"bar": "missed, with an error in a change of 1.18 J/m², against a bar of 0.45 and 1.44 for predicting no change", "least_change_taken_as_resolved": "1.45 J/m²"}, "contact potential": {"bar": "missed, with an error in a change of 0.41 eV, against a bar of 0.30 and 0.82 for predicting no change", "least_change_taken_as_resolved": "0.45 eV"}}}, "warnings": ["Nothing tests how far the two crystals would react in time, or whether this interface could be grown. Other faces, endings or oxygen contents can give very different values."], "substrate": {"formula": "Nb", "space_group": "Im-3m", "lattice_lengths_A": [3.294, 3.294, 3.294], "face": "(110)", "cells_in_the_ending": 1, "outer_planes_before_relaxing": "Nb, Nb at 2.3 Å", "bare_work_function_eV": 4.7}, "film": {"formula": "PtGe", "space_group": "Pnma", "lattice_lengths_A": [5.757, 3.713, 6.092], "face": "(011)", "cells_in_the_ending": 1, "outer_planes_before_relaxing": "Ge₂, Pt₂ at 0.9 Å, Pt₂ at 1.3 Å, Ge₂ at 2.1 Å", "on_the_relaxed_bare_face": "each element's outermost atom lies at a depth of 0.0 Å for Ge and 1.0 Å for Pt", "note": "The lattice lengths are the unstrained crystal's, and the bare levels the strained film's.", "bare_work_function_eV": 4.87}, "fit": "2 cells of PtGe(011) on 11 of Nb(110), with [01-1] along [3-3-1], in 84.4 Å² and 119 atoms; the film is strained by +3.2% and −0.4% in the plane and −1.5% along its normal", "values": {"work_of_separation_J_per_m2": 3.39, "shortest_distance_across_A": 2.53, "contact_potential_eV": 0.18}, "standard_errors": {}, "definitions": {"work_of_separation_J_per_m2": "The energy to part the interface into two relaxed slabs, with the film still strained.", "shortest_distance_across_A": "The shortest distance between an atom of the substrate and one of the film.", "contact_potential_eV": "The film's work function less the substrate's, on the bare faces that join."}, "search": ["the learned potential PET-MAD, with D3's dispersion, relaxed 32 placings, and has a work of separation of 3.54 J/m² for this one", "PtGe ends, before relaxing and in one cell of its face, in Ge₂, Pt₂ at 0.9 Å, Pt₂ at 1.3 Å, Ge₂ at 2.1 Å"], "other_endings": [], "bonding": "shortest distance across 2.53 Å (Ge–Nb, the film's atom first); contacts within 1.17 times their covalent radii and 0.7 Å of both atoms' shortest: Ge–Nb 16.6 per nm² at 2.53–3.06 Å, Pt–Nb 23.7 per nm² at 2.68–3.30 Å", "structure": {"cell_A": [[-6.657, 2.69, 0.0], [-4.755, -10.759, 0.0], [0.0, 0.0, 35.84]], "symbols": "Nb Nb Nb Nb Nb Nb Nb Nb Nb Nb Nb Nb Nb Nb Nb Nb Nb Nb Nb Nb Nb Nb Nb Nb Nb Nb Nb Nb Nb Nb Nb Nb Nb Nb Nb Nb Nb Nb Nb Nb Nb Nb Nb Nb Nb Nb Nb Nb Nb Nb Nb Nb Nb Nb Nb Ge Ge Pt Pt Pt Pt Ge Ge Ge Ge Pt Pt Pt Pt Ge Ge Ge Ge Pt Pt Pt Pt Ge Ge Ge Ge Pt Pt Pt Pt Ge Ge Ge Ge Pt Pt Pt Pt Ge Ge Ge Ge Pt Pt Pt Pt Ge Ge Ge Ge Pt Pt Pt Pt Ge Ge Ge Ge Pt Pt Pt Pt Ge Ge", "substrate_atoms": 55, "positions_from_the_learned_potential_A": [[-8.56, -8.07, 6.84], [-7.61, -6.73, 9.07], [-8.56, -8.07, 11.41], [-7.6, -6.73, 13.74], [-8.63, -8.14, 16.24], [-9.51, -5.38, 6.84], [-8.56, -4.04, 9.07], [-9.51, -5.38, 11.41], [-8.52, -4.06, 13.76], [-9.32, -5.45, 16.06], [-5.71, -8.07, 6.84], [-4.76, -6.73, 9.07], [-5.71, -8.07, 11.41], [-4.67, -6.72, 13.74], [-5.69, -7.99, 15.84], [-6.66, -5.38, 6.84], [-5.71, -4.04, 9.07], [-6.66, -5.38, 11.41], [-5.69, -4.04, 13.67], [-6.47, -5.25, 15.97], [-7.61, -2.69, 6.84], [-6.66, -1.35, 9.07], [-7.61, -2.69, 11.41], [-6.67, -1.32, 13.69], [-7.56, -2.71, 16.09], [-3.81, -5.38, 6.84], [-2.86, -4.04, 9.07], [-3.8, -5.38, 11.41], [-2.85, -4.09, 13.71], [-3.7, -5.38, 16.31], [-4.76, -2.69, 6.84], [-3.81, -1.35, 9.07], [-4.75, -2.69, 11.41], [-3.81, -1.28, 13.73], [-4.75, -2.7, 15.83], [-5.71, -0.0, 6.84], [-4.76, 1.34, 9.07], [-5.71, 0.0, 11.41], [-4.78, 1.39, 13.82], [-5.87, 0.07, 15.97], [-1.9, -2.69, 6.84], [-0.95, -1.35, 9.07], [-1.9, -2.69, 11.41], [-0.97, -1.29, 13.77], [-2.02, -2.81, 15.84], [-2.86, -0.0, 6.84], [-6.66, -9.42, 9.07], [-2.85, 0.0, 11.41], [-6.69, -9.42, 13.8], [-2.92, 0.01, 16.29], [-0.0, -0.0, 6.84], [-10.46, -6.73, 9.07], [0.0, 0.0, 11.41], [-10.46, -6.74, 13.81], [-4.77, -10.68, 16.27], [-4.33, -4.69, 29.0], [-7.29, -2.56, 29.0], [-2.23, -3.51, 28.12], [-6.74, -4.83, 28.09], [-4.94, -2.46, 27.88], [-7.04, 1.7, 27.88], [-2.82, -1.27, 27.14], [-6.46, -0.6, 27.15], [-5.96, -3.92, 25.95], [-2.36, -4.67, 25.96], [-3.84, -2.81, 25.1], [-8.37, -4.21, 25.09], [-6.61, -1.7, 24.82], [-2.11, -0.38, 24.83], [-4.5, -0.6, 23.94], [-1.5, -2.63, 23.93], [-7.75, -3.26, 22.88], [-4.09, -3.91, 22.89], [-5.68, -2.14, 21.95], [-3.46, -6.14, 22.06], [-1.68, -3.72, 21.64], [-3.85, 0.3, 21.79], [-6.25, 0.15, 20.82], [-3.34, -2.04, 20.88], [-2.81, -5.23, 19.77], [-6.01, -3.19, 19.67], [-7.5, -1.43, 18.56], [-5.22, -5.42, 18.96], [-3.51, -3.19, 18.41], [-5.45, 1.23, 18.58], [-1.23, -1.7, 17.99], [-4.99, -1.23, 18.04], [-1.96, 0.69, 29.0], [-9.67, -7.94, 29.0], [-4.6, -8.89, 28.12], [-4.36, 0.55, 28.09], [-7.32, -7.84, 27.88], [-9.42, -3.68, 27.88], [-5.19, -6.65, 27.14], [-8.84, -5.98, 27.15], [-8.33, -9.29, 25.95], [-4.73, -10.05, 25.96], [-6.21, -8.19, 25.1], [-5.99, 1.17, 25.09], [-8.98, -7.08, 24.82], [-4.49, -5.76, 24.83], [-6.87, -5.98, 23.94], [-3.87, -8.01, 23.93], [-5.37, 2.12, 22.88], [-6.47, -9.29, 22.89], [-8.03, -7.48, 22.04], [-1.11, -0.78, 22.01], [-4.09, -9.03, 21.64], [-6.24, -5.04, 21.72], [-8.64, -5.24, 20.78], [-5.65, -7.26, 20.76], [-5.08, -10.49, 19.81], [-8.22, -8.69, 19.87], [-9.63, -6.77, 18.82], [-2.92, -0.35, 19.19], [-6.36, -8.98, 18.22], [-8.14, -4.23, 18.42], [-4.26, -7.48, 18.04], [-7.25, -6.62, 17.98]], "relaxed_positions_A": [[-8.56, -8.07, 6.84], [-7.61, -6.73, 9.07], [-8.56, -8.07, 11.41], [-7.6, -6.74, 13.7], [-8.59, -8.14, 16.17], [-9.51, -5.38, 6.84], [-8.56, -4.04, 9.07], [-9.51, -5.38, 11.41], [-8.53, -4.06, 13.68], [-9.33, -5.46, 16.0], [-5.71, -8.07, 6.84], [-4.76, -6.73, 9.07], [-5.71, -8.07, 11.41], [-4.7, -6.74, 13.69], [-5.67, -7.98, 15.88], [-6.66, -5.38, 6.84], [-5.71, -4.04, 9.07], [-6.66, -5.38, 11.41], [-5.7, -4.05, 13.62], [-6.52, -5.26, 15.94], [-7.61, -2.69, 6.84], [-6.66, -1.35, 9.07], [-7.61, -2.69, 11.41], [-6.66, -1.33, 13.65], [-7.58, -2.71, 16.05], [-3.81, -5.38, 6.84], [-2.86, -4.04, 9.07], [-3.8, -5.38, 11.41], [-2.86, -4.06, 13.66], [-3.72, -5.36, 16.2], [-4.76, -2.69, 6.84], [-3.81, -1.35, 9.07], [-4.75, -2.69, 11.41], [-3.84, -1.28, 13.7], [-4.8, -2.72, 15.88], [-5.71, -0.0, 6.84], [-4.76, 1.34, 9.07], [-5.71, 0.0, 11.41], [-4.78, 1.38, 13.74], [-5.88, 0.05, 15.97], [-1.9, -2.69, 6.84], [-0.95, -1.35, 9.07], [-1.9, -2.69, 11.41], [-0.98, -1.29, 13.72], [-2.03, -2.78, 15.82], [-2.86, -0.0, 6.84], [-6.66, -9.42, 9.07], [-2.85, 0.0, 11.41], [-6.68, -9.41, 13.78], [-2.92, 0.02, 16.24], [-0.0, -0.0, 6.84], [-10.46, -6.73, 9.07], [0.0, 0.0, 11.41], [-10.45, -6.77, 13.75], [-4.76, -10.69, 16.2], [-4.35, -4.69, 29.0], [-7.31, -2.56, 29.0], [-2.24, -3.51, 28.12], [-6.76, -4.84, 28.09], [-4.96, -2.46, 27.88], [-7.06, 1.7, 27.88], [-2.83, -1.27, 27.14], [-6.48, -0.6, 27.15], [-5.97, -3.92, 25.95], [-2.37, -4.67, 25.96], [-3.85, -2.82, 25.1], [-8.38, -4.22, 25.09], [-6.62, -1.7, 24.82], [-2.13, -0.39, 24.83], [-4.51, -0.6, 23.94], [-1.51, -2.64, 23.93], [-7.76, -3.26, 22.88], [-4.11, -3.92, 22.89], [-5.69, -2.19, 21.96], [-3.48, -6.13, 22.03], [-1.7, -3.7, 21.65], [-3.9, 0.3, 21.76], [-6.28, 0.11, 20.8], [-3.33, -2.01, 20.88], [-2.84, -5.21, 19.73], [-5.98, -3.19, 19.65], [-7.46, -1.46, 18.59], [-5.23, -5.35, 18.83], [-3.45, -3.13, 18.38], [-5.4, 1.23, 18.53], [-1.2, -1.7, 17.96], [-4.94, -1.18, 18.04], [-1.97, 0.69, 29.0], [-9.69, -7.94, 29.0], [-4.62, -8.89, 28.12], [-4.38, 0.54, 28.09], [-7.33, -7.84, 27.88], [-9.44, -3.68, 27.88], [-5.21, -6.65, 27.14], [-8.86, -5.98, 27.15], [-8.35, -9.3, 25.95], [-4.75, -10.05, 25.96], [-6.23, -8.2, 25.1], [-6.01, 1.16, 25.09], [-9.0, -7.08, 24.82], [-4.51, -5.77, 24.83], [-6.89, -5.98, 23.94], [-3.89, -8.02, 23.93], [-5.39, 2.12, 22.88], [-6.49, -9.3, 22.89], [-8.05, -7.51, 22.08], [-1.1, -0.77, 22.05], [-4.09, -9.04, 21.64], [-6.29, -5.09, 21.67], [-8.67, -5.24, 20.79], [-5.66, -7.29, 20.71], [-5.09, -10.59, 19.82], [-8.21, -8.64, 19.85], [-9.72, -6.8, 18.76], [-2.85, -0.3, 19.17], [-6.22, -8.89, 18.34], [-8.17, -4.27, 18.42], [-4.14, -7.39, 18.02], [-7.3, -6.64, 17.96]], "largest_force_eV_per_A": 0.051}, "run_times": ["structure search with the learned potential PET-MAD and D3 (119 atoms): 178 s on 16 vCPUs (AMD EPYC).", "r²SCAN+rVV10 relaxation of a slab in our DFT code, 3 runs (55 to 119 atoms): 31 to 433 s each on 16 vCPUs (AMD EPYC).", "r²SCAN+rVV10 single point of a slab in our DFT code (119 atoms): 277 s on 60 vCPUs (Intel Xeon).", "r²SCAN+rVV10 single point of a slab in our DFT code, 2 runs (55 to 64 atoms): 23 to 128 s each on 16 vCPUs (AMD EPYC)."]}